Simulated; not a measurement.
{"formula": "Rb8Ga5H15", "space_group": "Fd-3", "property": "band gap", "method": {"name": "HSE06, without phonons or spin–orbit coupling, but for the values that name the coupling", "program": "dft", "known_error": "In our tests on 150 semiconductors to which it gave 1 to 4 eV, HSE06 missed the measured gap by 0.3 eV on average, and was up to about 1 eV too narrow in ionic ones."}, "notes": ["HSE06's band edges were sought on its k-mesh, at points where the ground state's bands lie at or near their edges, and where its own levels pointed to a narrower gap. So a place that symmetry doesn't fix is usually taken from those bands, and is only rough.", "Coordinates of k are in the reciprocal axes of the conventional cell."], "values": {"band_gap_eV": 3.67, "gap_type": "indirect, but nearly direct", "valence_top_at": "near k = (0.67, 0, 0)", "conduction_bottom_at": "near k = (0.83, 0, 0)", "least_direct_gap_eV": 3.68, "least_direct_gap_at": "near k = (0.83, 0, 0)", "band_gap_with_spin_orbit_eV": 3.66}, "structure": {"origin_choice": 2, "cell": {"a": 16.66}, "sites": [["Rb", "16c", 0, 0, 0], ["Rb", "48f", 0.4514, 0.125, 0.125], ["Ga", "8a", 0.125, 0.125, 0.125], ["Ga", "32e", 0.2101, 0.2101, 0.2101], ["H", "8b", 0.625, 0.625, 0.625], ["H", "16d", 0.5, 0.5, 0.5], ["H", "96g", 0.0286, 0.0688, 0.3031]], "relaxed_in": "r²SCAN", "starting_structure": "a measured one, of the deuterated compound, from the Crystallography Open Database"}, "ground_state": {"method": "r²SCAN", "program": "dft", "energy_above_hull_meV_per_atom": 9, "band_gap_eV": 3.24, "magnetic_order": "none"}, "notes_on_the_results": {"notes": ["At their nearest, the two edges' k-points lie 0.06 Å⁻¹ apart.", "The gap with spin–orbit coupling is HSE06's, less the 0.01 eV that the coupling takes from the gap in r²SCAN on this structure."]}, "run_times": {"this_property": ["HSE06 single point with band energies (56 atoms, 2×2×2 k-mesh, bands at 2 k-points): 30 s on 32 vCPUs (AMD EPYC).", "r²SCAN+SOC single point with band energies (56 atoms, 2×2×2 k-mesh, with a search for the band edges over many further k-points): 31 s on 16 vCPUs (AMD EPYC).", "Together these used 24 vCPU-minutes.", "Of these, the runs added for a study of the band edges with spin–orbit coupling (methods run: r²SCAN+SOC) used 8.3 vCPU-minutes.", "A calculation may also rest on runs that weren't added for it."]}}